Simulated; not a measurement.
{"formula": "NiCr2O4", "space_group": "I4_1/amd", "property": "magnetic ordering temperature, exchange couplings and magnons", "method": {"name": "r²SCAN linear response, with a classical Monte Carlo", "program": "The DFT code and UppASD 6.0.2"}, "notes": ["These values belong to the calculated collinear order, which may well not be the real one, and another order would have others.", "The spins are turned slightly, with all the electrons free to relax, and the energy is mapped on E = −Σ J e·e over pairs of unit vectors, so a positive J favours parallel spins.", "The response leaves out the U with which the crystal was relaxed.", "The model leaves out anisotropy, which can hold a collinear order against a small gain.", "The Curie–Weiss temperature is much rougher than an ordering temperature, and can have the wrong sign where couplings compete.", "A coupling's neighbours are the number of such pairs that an atom of its first site has, on average.", "The remaining notes are on the crystal's structure and ground state.", "In our tests on oxides, the gap in r²SCAN with a U missed measured ones by 0.5 eV on average, and was about as often too wide as too narrow.", "r²SCAN+U can choose the wrong magnetic order, or give one to a crystal that really has none."], "caution": "Some of these results are doubtful; see the notes after them.", "structure": {"origin_choice": 2, "cell": {"a": 5.96, "c": 8.137}, "sites": [["Ni", "4a", 0, 0.75, 0.125], ["Cr", "8d", 0, 0, 0.5], ["O", "16h", 0, 0.0276, 0.2561]], "relaxed_in": "r²SCAN+U (U = 2.4 eV on Ni and 1 eV on Cr)", "starting_structure": "a measured one from the Crystallography Open Database"}, "values": {"curie_temperature_K": null, "mean_field_temperature_K": null, "curie_weiss_temperature_K": -365, "model_keeps_the_order": false, "magnon_bandwidth_meV": null, "mean_spins_with_what_they_induce_μB": {"Ni": 1.89, "Cr": 2.9}, "chief_couplings": [{"pair": "Cr–Cr", "distance_Å": 2.93, "neighbours": 2, "spins": "opposed", "J_meV": -13.7}, {"pair": "Cr–Cr", "distance_Å": 2.93, "neighbours": 2, "spins": "parallel", "J_meV": -6.5}, {"pair": "Cr–Cr", "distance_Å": 2.98, "neighbours": 1, "spins": "parallel", "J_meV": -5.5}, {"pair": "Cr–Cr", "distance_Å": 2.98, "neighbours": 1, "spins": "opposed", "J_meV": -1.9}, {"pair": "Cr–Cr", "distance_Å": 5.04, "neighbours": 4, "spins": "half opposed", "J_meV": 0.3}, {"pair": "Ni–Cr", "distance_Å": 3.4, "neighbours": 2, "spins": "opposed", "J_meV": -11.4}, {"pair": "Ni–Cr", "distance_Å": 3.4, "neighbours": 1, "spins": "opposed", "J_meV": -7.8}, {"pair": "Ni–Cr", "distance_Å": 3.4, "neighbours": 1, "spins": "parallel", "J_meV": -0.6}, {"pair": "Ni–Cr", "distance_Å": 3.48, "neighbours": 8, "spins": "75% opposed", "J_meV": {"from": -11.7, "to": -5.2}}, {"pair": "Ni–Ni", "distance_Å": 3.61, "neighbours": 2, "spins": "parallel", "J_meV": -1.6}, {"pair": "Ni–Ni", "distance_Å": 3.61, "neighbours": 1, "spins": "parallel", "J_meV": -0.6}, {"pair": "Ni–Ni", "distance_Å": 3.61, "neighbours": 1, "spins": "parallel", "J_meV": 0.0}]}, "measured": ["The measured magnetic order is ferrimagnetic, noncollinear, at 2 K, by magnetometry, on a powder (Suchomel et al., arXiv:1206.5760, 2012).", "The measured Curie temperature is 65 K, by SQUID magnetometry, on a powder (Suchomel et al., arXiv:1206.5760, 2012).", "A real order can be non-collinear, or repeat over a longer distance than any of the few arrangements that are calculated.", "Measured on NiCr2O4 (spinel, Fd-3m): Curie-Weiss temperature -570 K."], "ground_state": {"method": "r²SCAN+U", "program": "dft", "energy_above_hull_meV_per_atom": 23, "magnetic_order": "ferrimagnetic", "kind_of_order_is_decided_in_this_method": false}, "notes_on_the_results": {"notes": ["In this calculation it is an insulator.", "All of one atom's couplings add up to: Ni +53.4, Cr +37.3 meV. In such a sum each counts as positive where it favours this order. The model fades them out between 7 and 14 Å, and each sum is of the faded ones, though the chief couplings are given whole. Pairs that the crystal's symmetry relates have different couplings in this order, which no Heisenberg model on a rigid lattice would give. One cause may be that the order strains the cell, so that the pairs' lengths differ from those listed by up to 0.18 Å. The couplings are therefore averaged, and then add up to: Ni +50.5, Cr +24.8 meV. In the model, parallel spins lie 67 meV per spin above this order, with the structure held.", "Cooled in UppASD, the model ends in a spiral or canted state, 5.4 meV per spin below this order. That gain is 24.5% of the cooled state's energy. In that state the Cr–Cr pairs at 2.93 Å that are parallel in this order have a mean cosine of −0.07, and the Ni–Cr pairs at 3.48 Å that are parallel in this order have a mean cosine of −0.72. That is for the averaged couplings. With those that were calculated, a small turn lowers this order's energy markedly, so a canted state or another order may lie lower.", "In a classical Monte Carlo (UppASD) the cooled state orders at 134 K, against 206 K in mean field. Since that state isn't the collinear order that was calculated, neither of its temperatures is given as a value. Couplings from small turns may not hold so far from the calculated order, so they suggest only that turning some spins would lower it. In a ferrimagnet the Curie–Weiss temperature describes only the susceptibility far above the transition, and says little about the transition itself.", "The response is on a k-mesh of 192 points, with a smearing of 0.05 eV.", "With the same couplings, quantum spins that all had one S would have mean-field and Curie–Weiss temperatures (S + 1)/S times as large as these classical ones. But the model's moments differ in size, and if the real spins do too, no such factor holds.", "For Cr, Mn, Fe and Ni, r²SCAN's couplings are usually too strong (judging by Alaei et al., arXiv:2504.15764). Classical spins order too low, which partly hides that in the temperature.", "The remaining notes are on the crystal's structure and ground state.", "The magnetic order is undecided, since the states that were compared may fill their orbitals differently.", "In rougher runs, whose k-points may differ, another magnetic order has nearly the lowest one's energy, and a gap in r²SCAN+U that is about 0.4 eV wider.", "In its magnetic order, a distortion strains the crystal by up to 1.9% and shifts atoms by up to 0.07 Å, which is averaged out in the structure that is given."]}, "run_times": {"this_property": ["r²SCAN single point (14 atoms, 5×5×5 k-mesh, spin-polarised, light settings): 13 s on 4 vCPUs (AMD EPYC).", "r²SCAN single point with exchange couplings (14 atoms, 192 k-points, spin-polarised): 4.2 min on 16 vCPUs (Intel Xeon).", "UppASD, classical Heisenberg Monte Carlo temperature scan with the model's ground state (6 spins and 1,450 couplings per cell, supercells of some thousands of spins): 3.8 min on 2 vCPUs (AMD EPYC).", "Together these used 76 vCPU-minutes."]}}